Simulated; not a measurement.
{"series": "A molecule breaks one of a surface atom's bonds (the etchant: HF; the proton's relay: H₂O; the surface: amorphous Si₂N₂O with 1.7 NH₂, 3.4 OH and 3.4 NH per nm²; the site: 1; the atom's end groups: F₂; the atom's bonds to the solid: 2; the earlier steps: 1 × HF; the kind of bond: one to the solid)", "what_changes": "the bond", "about": "These values are gathered from the members' own records, and the series may have further members that aren't given here. A pair of members is compared in the methods that have both. The methods disagree on it if two put it in opposite orders, each by more than any stated margin, and it's otherwise too close to tell if one is within that margin. Signs are counted likewise. A percentage is null where the mean size is within the margin. Agreement between methods doesn't show that they're right.", "quantities": [{"quantity": "the barrier from the lowest earlier minimum on the surface to the saddle, in eV", "methods_and_checks": ["Plane-wave PAW DFT on slabs in VASP 6.6.1, with no zero-point terms. A learned potential proposed the structures, r²SCAN+rVV10 converged them, and any other method is a single point on those. Where 17 saddles from the same search were set against experiments, mostly for small molecules on silicon and metals, r²SCAN+rVV10's energy from the gas was off by 0.38 eV on average (70% of their mean size), and too low in 16. Against seven measured activation energies of eliminations from silanes, halodisilanes and germanes in the gas, r²SCAN+rVV10 with zero-point terms was off by 0.18 eV on average (8%), and missed our mark on the changes between like reactions (0.28 eV off, or about 100% of their mean size). On those molecules ωB97M-V (7%) and CCSD(T) (5%) met our marks. The highest step of one atom's removal didn't predict the measured activation energies of eight whole etches of Si and SiO₂, and missed our mark. Three of those, all by halogens or their atoms, had a stage for which no path to a stable product was found, and the other five were off by 0.8 eV on average (about 80%). These checks, and any counts of repeated searches, are from calculations in our DFT code, another code. The quickest 26 of 28 steps that were searched afresh in both codes had the same sort of outcome, though in one a search found only a part of the path. Their r²SCAN+rVV10 barriers and other energies differed by a mean 0.018 eV (under 2%), and by at most 0.05 eV but for two reaction energies (0.13 and 0.28 eV), whose searches probably found different products. The other 2 weren't compared. RPBE has no dispersion term, so can put a state that dispersion binds, as it does a large adsorbed molecule, far too high. The methods' agreement is therefore also counted without it."], "members": [{"member": "to *NH (a back bond)", "note": "Its own record lists a doubt. The bond may stay as a dative one, so this is an addition across it. The path's start lies 0.48 eV above the adsorbed complex. No path up to it was converged, so a higher saddle may lie there. A proton is held on the way by the surface's own N, so the surface helps this path as a base or a relay would. The relay gives its proton to a neighbouring NH₂, which delivers it. In r²SCAN+rVV10 the product is barely a minimum, and lies above that intermediate. ", "r²SCAN+rVV10": 0.96, "HSE06-D3(BJ)": 1.05, "rev-vdW-DF2": 0.99, "RPBE": 1.17}, {"member": "to *O (a back bond)", "note": "Its own record lists a doubt. The path's start lies 0.48 eV above the adsorbed complex. No path up to it was converged, so a higher saddle may lie there. A proton is held on the way by the surface's own N, so the surface helps this path as a base or a relay would. The relay gives its proton to a neighbouring NH₂, which delivers it at the highest saddle, without the relay. ", "r²SCAN+rVV10": 1.07, "HSE06-D3(BJ)": 1.14, "rev-vdW-DF2": 1.06, "RPBE": 1.22}], "agreement": {"margin": 0.03, "all methods but RPBE": {"on_each_member's_sign": {"agree": 2, "disagree": 0}, "on_each_pair's_order": {"agree": 1, "disagree": 0}}, "all methods": {"on_each_member's_sign": {"agree": 2, "disagree": 0}, "on_each_pair's_order": {"agree": 1, "disagree": 0}}, "HSE06-D3(BJ) against r²SCAN+rVV10": {"on_each_member's_sign": {"agree": 2, "disagree": 0}, "on_each_pair's_order": {"agree": 1, "disagree": 0}, "mean_difference": 0.08, "mean_absolute_difference_as_percent_of_the_mean_size": 7.9, "mean_absolute_difference_in_changes_between_members_as_percent_of_their_mean_size": 18.2}, "rev-vdW-DF2 against r²SCAN+rVV10": {"on_each_member's_sign": {"agree": 2, "disagree": 0}, "on_each_pair's_order": {"agree": 1, "disagree": 0}, "mean_difference": 0.01, "mean_absolute_difference_as_percent_of_the_mean_size": 2.0, "mean_absolute_difference_in_changes_between_members_as_percent_of_their_mean_size": 36.4}, "RPBE against r²SCAN+rVV10": {"on_each_member's_sign": {"agree": 2, "disagree": 0}, "on_each_pair's_order": {"agree": 1, "disagree": 0}, "mean_difference": 0.18, "mean_absolute_difference_as_percent_of_the_mean_size": 17.7, "mean_absolute_difference_in_changes_between_members_as_percent_of_their_mean_size": 54.5}}}, {"quantity": "the largest rise on the whole way from the reactants to the products, any desorption included, in eV", "methods_and_checks": ["Plane-wave PAW DFT on slabs in VASP 6.6.1, with no zero-point terms. A learned potential proposed the structures, r²SCAN+rVV10 converged them, and any other method is a single point on those. Where 17 saddles from the same search were set against experiments, mostly for small molecules on silicon and metals, r²SCAN+rVV10's energy from the gas was off by 0.38 eV on average (70% of their mean size), and too low in 16. Against seven measured activation energies of eliminations from silanes, halodisilanes and germanes in the gas, r²SCAN+rVV10 with zero-point terms was off by 0.18 eV on average (8%), and missed our mark on the changes between like reactions (0.28 eV off, or about 100% of their mean size). On those molecules ωB97M-V (7%) and CCSD(T) (5%) met our marks. The highest step of one atom's removal didn't predict the measured activation energies of eight whole etches of Si and SiO₂, and missed our mark. Three of those, all by halogens or their atoms, had a stage for which no path to a stable product was found, and the other five were off by 0.8 eV on average (about 80%). These checks, and any counts of repeated searches, are from calculations in our DFT code, another code. The quickest 26 of 28 steps that were searched afresh in both codes had the same sort of outcome, though in one a search found only a part of the path. Their r²SCAN+rVV10 barriers and other energies differed by a mean 0.018 eV (under 2%), and by at most 0.05 eV but for two reaction energies (0.13 and 0.28 eV), whose searches probably found different products. The other 2 weren't compared. RPBE has no dispersion term, so can put a state that dispersion binds, as it does a large adsorbed molecule, far too high. The methods' agreement is therefore also counted without it."], "members": [{"member": "to *NH (a back bond)", "note": "Its own record lists a doubt. The bond may stay as a dative one, so this is an addition across it. It includes the relay's own desorption. A proton is held on the way by the surface's own N, so the surface helps this path as a base or a relay would. The relay gives its proton to a neighbouring NH₂, which delivers it. In r²SCAN+rVV10 the product is barely a minimum, and lies above that intermediate. ", "r²SCAN+rVV10": 1.17, "HSE06-D3(BJ)": 1.17, "rev-vdW-DF2": 1.15, "RPBE": 1.17}, {"member": "to *O (a back bond)", "note": "Its own record lists a doubt. It includes the relay's own desorption. In r²SCAN+rVV10 its surface after the step lies 0.54 eV above the lowest product found, so a better way to the gas may need up to that much less. A proton is held on the way by the surface's own N, so the surface helps this path as a base or a relay would. The relay gives its proton to a neighbouring NH₂, which delivers it at the highest saddle, without the relay. ", "r²SCAN+rVV10": 1.5, "HSE06-D3(BJ)": 1.51, "rev-vdW-DF2": 1.49, "RPBE": 1.22}], "agreement": {"margin": 0.03, "all methods but RPBE": {"on_each_member's_sign": {"agree": 2, "disagree": 0}, "on_each_pair's_order": {"agree": 1, "disagree": 0}}, "all methods": {"on_each_member's_sign": {"agree": 2, "disagree": 0}, "on_each_pair's_order": {"agree": 1, "disagree": 0}}, "HSE06-D3(BJ) against r²SCAN+rVV10": {"on_each_member's_sign": {"agree": 2, "disagree": 0}, "on_each_pair's_order": {"agree": 1, "disagree": 0}, "mean_difference": 0.005, "mean_absolute_difference_as_percent_of_the_mean_size": 0.4, "mean_absolute_difference_in_changes_between_members_as_percent_of_their_mean_size": 3.0}, "rev-vdW-DF2 against r²SCAN+rVV10": {"on_each_member's_sign": {"agree": 2, "disagree": 0}, "on_each_pair's_order": {"agree": 1, "disagree": 0}, "mean_difference": -0.015, "mean_absolute_difference_as_percent_of_the_mean_size": 1.1, "mean_absolute_difference_in_changes_between_members_as_percent_of_their_mean_size": 3.0}, "RPBE against r²SCAN+rVV10": {"on_each_member's_sign": {"agree": 2, "disagree": 0}, "on_each_pair's_order": {"agree": 1, "disagree": 0}, "mean_difference": -0.14, "mean_absolute_difference_as_percent_of_the_mean_size": 10.5, "mean_absolute_difference_in_changes_between_members_as_percent_of_their_mean_size": 84.8}}}, {"quantity": "the saddle's energy from the gas, in eV", "methods_and_checks": ["Plane-wave PAW DFT on slabs in VASP 6.6.1, with no zero-point terms. A learned potential proposed the structures, r²SCAN+rVV10 converged them, and any other method is a single point on those. Where 17 saddles from the same search were set against experiments, mostly for small molecules on silicon and metals, r²SCAN+rVV10's energy from the gas was off by 0.38 eV on average (70% of their mean size), and too low in 16. Against seven measured activation energies of eliminations from silanes, halodisilanes and germanes in the gas, r²SCAN+rVV10 with zero-point terms was off by 0.18 eV on average (8%), and missed our mark on the changes between like reactions (0.28 eV off, or about 100% of their mean size). On those molecules ωB97M-V (7%) and CCSD(T) (5%) met our marks. The highest step of one atom's removal didn't predict the measured activation energies of eight whole etches of Si and SiO₂, and missed our mark. Three of those, all by halogens or their atoms, had a stage for which no path to a stable product was found, and the other five were off by 0.8 eV on average (about 80%). These checks, and any counts of repeated searches, are from calculations in our DFT code, another code. The quickest 26 of 28 steps that were searched afresh in both codes had the same sort of outcome, though in one a search found only a part of the path. Their r²SCAN+rVV10 barriers and other energies differed by a mean 0.018 eV (under 2%), and by at most 0.05 eV but for two reaction energies (0.13 and 0.28 eV), whose searches probably found different products. The other 2 weren't compared. RPBE has no dispersion term, so can put a state that dispersion binds, as it does a large adsorbed molecule, far too high. The methods' agreement is therefore also counted without it."], "members": [{"member": "to *NH (a back bond)", "note": "Its own record lists a doubt. The bond may stay as a dative one, so this is an addition across it. A proton is held on the way by the surface's own N, so the surface helps this path as a base or a relay would. The relay gives its proton to a neighbouring NH₂, which delivers it. In r²SCAN+rVV10 the product is barely a minimum, and lies above that intermediate. ", "r²SCAN+rVV10": -0.76, "HSE06-D3(BJ)": -0.53, "rev-vdW-DF2": -0.65, "RPBE": 0.25}, {"member": "to *O (a back bond)", "note": "Its own record lists a doubt. A proton is held on the way by the surface's own N, so the surface helps this path as a base or a relay would. The relay gives its proton to a neighbouring NH₂, which delivers it at the highest saddle, without the relay. ", "r²SCAN+rVV10": -0.64, "HSE06-D3(BJ)": -0.43, "rev-vdW-DF2": -0.57, "RPBE": 0.3}], "agreement": {"margin": 0.03, "all methods but RPBE": {"on_each_member's_sign": {"agree": 2, "disagree": 0}, "on_each_pair's_order": {"agree": 1, "disagree": 0}}, "all methods": {"on_each_member's_sign": {"agree": 0, "disagree": 2}, "on_each_pair's_order": {"agree": 1, "disagree": 0}}, "HSE06-D3(BJ) against r²SCAN+rVV10": {"on_each_member's_sign": {"agree": 2, "disagree": 0}, "on_each_pair's_order": {"agree": 1, "disagree": 0}, "mean_difference": 0.22, "mean_absolute_difference_as_percent_of_the_mean_size": 31.4, "mean_absolute_difference_in_changes_between_members_as_percent_of_their_mean_size": 16.7}, "rev-vdW-DF2 against r²SCAN+rVV10": {"on_each_member's_sign": {"agree": 2, "disagree": 0}, "on_each_pair's_order": {"agree": 1, "disagree": 0}, "mean_difference": 0.09, "mean_absolute_difference_as_percent_of_the_mean_size": 12.9, "mean_absolute_difference_in_changes_between_members_as_percent_of_their_mean_size": 33.3}, "RPBE against r²SCAN+rVV10": {"on_each_member's_sign": {"agree": 0, "disagree": 2}, "on_each_pair's_order": {"agree": 1, "disagree": 0}, "mean_difference": 0.975, "mean_absolute_difference_as_percent_of_the_mean_size": 139.3, "mean_absolute_difference_in_changes_between_members_as_percent_of_their_mean_size": 58.3}}}, {"quantity": "the adsorption energy, in eV", "methods_and_checks": ["Plane-wave PAW DFT on slabs in VASP 6.6.1, with no zero-point terms. A learned potential proposed the structures, r²SCAN+rVV10 converged them, and any other method is a single point on those. Where 17 saddles from the same search were set against experiments, mostly for small molecules on silicon and metals, r²SCAN+rVV10's energy from the gas was off by 0.38 eV on average (70% of their mean size), and too low in 16. Against seven measured activation energies of eliminations from silanes, halodisilanes and germanes in the gas, r²SCAN+rVV10 with zero-point terms was off by 0.18 eV on average (8%), and missed our mark on the changes between like reactions (0.28 eV off, or about 100% of their mean size). On those molecules ωB97M-V (7%) and CCSD(T) (5%) met our marks. The highest step of one atom's removal didn't predict the measured activation energies of eight whole etches of Si and SiO₂, and missed our mark. Three of those, all by halogens or their atoms, had a stage for which no path to a stable product was found, and the other five were off by 0.8 eV on average (about 80%). These checks, and any counts of repeated searches, are from calculations in our DFT code, another code. The quickest 26 of 28 steps that were searched afresh in both codes had the same sort of outcome, though in one a search found only a part of the path. Their r²SCAN+rVV10 barriers and other energies differed by a mean 0.018 eV (under 2%), and by at most 0.05 eV but for two reaction energies (0.13 and 0.28 eV), whose searches probably found different products. The other 2 weren't compared. RPBE has no dispersion term, so can put a state that dispersion binds, as it does a large adsorbed molecule, far too high. The methods' agreement is therefore also counted without it."], "members": [{"member": "to *NH (a back bond)", "note": "Its own record lists a doubt. The bond may stay as a dative one, so this is an addition across it.", "r²SCAN+rVV10": -1.71, "HSE06-D3(BJ)": -1.58, "rev-vdW-DF2": -1.63, "RPBE": -0.92}, {"member": "to *O (a back bond)", "note": "Its own record lists a doubt.", "r²SCAN+rVV10": -1.71, "HSE06-D3(BJ)": -1.57, "rev-vdW-DF2": -1.63, "RPBE": -0.92}], "agreement": {"margin": 0.03, "all methods but RPBE": {"on_each_member's_sign": {"agree": 2, "disagree": 0}, "on_each_pair's_order": {"agree": 0, "disagree": 0, "too_close_to_tell": 1}}, "all methods": {"on_each_member's_sign": {"agree": 2, "disagree": 0}, "on_each_pair's_order": {"agree": 0, "disagree": 0, "too_close_to_tell": 1}}, "HSE06-D3(BJ) against r²SCAN+rVV10": {"on_each_member's_sign": {"agree": 2, "disagree": 0}, "on_each_pair's_order": {"agree": 0, "disagree": 0, "too_close_to_tell": 1}, "mean_difference": 0.135, "mean_absolute_difference_as_percent_of_the_mean_size": 7.9, "mean_absolute_difference_in_changes_between_members_as_percent_of_their_mean_size": null}, "rev-vdW-DF2 against r²SCAN+rVV10": {"on_each_member's_sign": {"agree": 2, "disagree": 0}, "on_each_pair's_order": {"agree": 0, "disagree": 0, "too_close_to_tell": 1}, "mean_difference": 0.08, "mean_absolute_difference_as_percent_of_the_mean_size": 4.7, "mean_absolute_difference_in_changes_between_members_as_percent_of_their_mean_size": null}, "RPBE against r²SCAN+rVV10": {"on_each_member's_sign": {"agree": 2, "disagree": 0}, "on_each_pair's_order": {"agree": 0, "disagree": 0, "too_close_to_tell": 1}, "mean_difference": 0.79, "mean_absolute_difference_as_percent_of_the_mean_size": 46.2, "mean_absolute_difference_in_changes_between_members_as_percent_of_their_mean_size": null}}}, {"quantity": "the reaction energy, in eV", "methods_and_checks": ["Plane-wave PAW DFT on slabs in VASP 6.6.1, with no zero-point terms. A learned potential proposed the structures, r²SCAN+rVV10 converged them, and any other method is a single point on those. Where 17 saddles from the same search were set against experiments, mostly for small molecules on silicon and metals, r²SCAN+rVV10's energy from the gas was off by 0.38 eV on average (70% of their mean size), and too low in 16. Against seven measured activation energies of eliminations from silanes, halodisilanes and germanes in the gas, r²SCAN+rVV10 with zero-point terms was off by 0.18 eV on average (8%), and missed our mark on the changes between like reactions (0.28 eV off, or about 100% of their mean size). On those molecules ωB97M-V (7%) and CCSD(T) (5%) met our marks. The highest step of one atom's removal didn't predict the measured activation energies of eight whole etches of Si and SiO₂, and missed our mark. Three of those, all by halogens or their atoms, had a stage for which no path to a stable product was found, and the other five were off by 0.8 eV on average (about 80%). These checks, and any counts of repeated searches, are from calculations in our DFT code, another code. The quickest 26 of 28 steps that were searched afresh in both codes had the same sort of outcome, though in one a search found only a part of the path. Their r²SCAN+rVV10 barriers and other energies differed by a mean 0.018 eV (under 2%), and by at most 0.05 eV but for two reaction energies (0.13 and 0.28 eV), whose searches probably found different products. The other 2 weren't compared. RPBE has no dispersion term, so can put a state that dispersion binds, as it does a large adsorbed molecule, far too high. The methods' agreement is therefore also counted without it."], "members": [{"member": "to *NH (a back bond)", "note": "Its own record lists a doubt. The bond may stay as a dative one, so this is an addition across it.", "r²SCAN+rVV10": -0.55, "HSE06-D3(BJ)": -0.41, "rev-vdW-DF2": -0.48, "RPBE": 0.04}, {"member": "to *O (a back bond)", "note": "Its own record lists a doubt. It's to the lowest product found. The path's own is -0.21 eV in r²SCAN+rVV10.", "r²SCAN+rVV10": -0.74, "HSE06-D3(BJ)": -0.67, "rev-vdW-DF2": -0.73, "RPBE": -0.83}], "agreement": {"margin": 0.03, "all methods but RPBE": {"on_each_member's_sign": {"agree": 2, "disagree": 0}, "on_each_pair's_order": {"agree": 1, "disagree": 0}}, "all methods": {"on_each_member's_sign": {"agree": 1, "disagree": 1}, "on_each_pair's_order": {"agree": 1, "disagree": 0}}, "HSE06-D3(BJ) against r²SCAN+rVV10": {"on_each_member's_sign": {"agree": 2, "disagree": 0}, "on_each_pair's_order": {"agree": 1, "disagree": 0}, "mean_difference": 0.105, "mean_absolute_difference_as_percent_of_the_mean_size": 16.3, "mean_absolute_difference_in_changes_between_members_as_percent_of_their_mean_size": 36.8}, "rev-vdW-DF2 against r²SCAN+rVV10": {"on_each_member's_sign": {"agree": 2, "disagree": 0}, "on_each_pair's_order": {"agree": 1, "disagree": 0}, "mean_difference": 0.04, "mean_absolute_difference_as_percent_of_the_mean_size": 6.2, "mean_absolute_difference_in_changes_between_members_as_percent_of_their_mean_size": 31.6}, "RPBE against r²SCAN+rVV10": {"on_each_member's_sign": {"agree": 1, "disagree": 1}, "on_each_pair's_order": {"agree": 1, "disagree": 0}, "mean_difference": 0.25, "mean_absolute_difference_as_percent_of_the_mean_size": 52.7, "mean_absolute_difference_in_changes_between_members_as_percent_of_their_mean_size": 357.9}}}]}